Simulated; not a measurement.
{"formula": "HoBi2O4Cl", "space_group": "P4/mmm", "property": "dielectric response", "method": {"name": "r²SCAN perturbation theory, at 0 K", "program": "our DFT code", "known_error": "In our tests of r²SCAN on salts of Pb or Bi, without spin–orbit coupling, the static permittivity was typically 17% from the measured one and up to 68% (12 crystals), and no electronic permittivity under 10 was compared with a measurement, but no tested crystal had 4f in the core."}, "notes": ["The indices and the reflectance, at normal incidence, hold well below the gap and above the vibrations, and the polarisability is by Clausius and Mossotti's relation. A single permittivity is a mean over directions, and the single index and the reflectance follow from the mean electronic permittivity. The principal indices are listed lowest first, and the birefringence is their spread.", "Tensors have x along a and y in the plane of a and b, and a Born tensor is that of the atom at its site's listed position, with a row for each direction of the field.", "The listed frequencies are harmonic, at Γ and transverse, with each degenerate set given once. Stability away from Γ wasn't calculated.", "The remaining notes are on the crystal's structure and ground state.", "Ho is calculated as trivalent, with its 4f electrons held in the core, so their moment and levels are left out. Its PAW file is pslibrary's, regenerated with an added f projector that was set by agreement with VASP.", "The gap in r²SCAN is typically 20 to 30% too narrow, by our tests.", "With spin–orbit coupling a gap in r²SCAN is usually too narrow, so it needn't be nearer the real one than the gap without.", "The ground state's values with spin–orbit coupling are our DFT code's without it, plus the changes that VASP finds in r²SCAN, since our DFT code can't add it with our PAW files that hold 4f electrons in the core."], "caution": "The crystal's structure or ground state is in some doubt; see the notes after the results.", "values": {"static_permittivity": 23.7, "electronic_permittivity": 5.07, "ionic_permittivity": 18.7, "refractive_index": 2.25, "principal_refractive_indices": [2.156, 2.299, 2.299], "birefringence": 0.143, "reflectance_below_the_gap": 0.148, "electronic_polarisability_Å3_per_formula_unit": 18.3, "static_permittivity_tensor": [[27.4, 0, 0], [0, 27.4, 0], [0, 0, 16.4]], "electronic_permittivity_tensor": [[5.29, 0, 0], [0, 5.29, 0], [0, 0, 4.65]], "born_charges_e": [{"site": "Ho", "mean": 4.12, "tensor": [[3.69, 0, 0], [0, 3.69, 0], [0, 0, 4.96]]}, {"site": "Bi", "mean": 4.2, "tensor": [[4.96, 0, 0], [0, 4.96, 0], [0, 0, 2.69]]}, {"site": "O", "mean": -2.67, "tensor": [[-3.73, 0, 0], [0, -2.14, 0], [0, 0, -2.13]]}, {"site": "Cl", "mean": -1.86, "tensor": [[-1.87, 0, 0], [0, -1.87, 0], [0, 0, -1.84]]}], "infrared_active_frequencies_cm-1": [96, 107, 108, 199, 277, 431, 474], "permittivity_that_each_adds": [7.55, 3.15, 0.04, 0.0, 6.76, 0.77, 0.39], "other_optical_frequencies_cm-1": [58, 127, 284, 316, 443, 476, 556], "highest_polar_longitudinal_frequency_cm-1": 555}, "structure": {"cell": {"a": 3.848, "c": 8.965}, "sites": [["Ho", "1a", 0, 0, 0], ["Bi", "2h", 0.5, 0.5, 0.2766], ["O", "4i", 0, 0.5, 0.1523], ["Cl", "1b", 0, 0, 0.5]], "relaxed_in": "r²SCAN", "starting_structure": "a measured one from the Crystallography Open Database"}, "ground_state": {"method": "r²SCAN", "program": "our DFT code", "energy_above_hull_meV_per_atom": 0, "magnetic_order_without_4f_moments": "none"}, "notes_on_the_results": {"notes": ["Of the 18.7 that the ions add to the mean permittivity, 7.55 comes from the vibration at 96 cm⁻¹ (kinetic energy 81% Cl and 16% Bi), 6.76 from that at 277 cm⁻¹ (90% O) and 3.15 from that at 107 cm⁻¹ (85% Cl and 13% Ho). The polar vibrations' mean frequency, weighted by what each adds and taken over inverse squares, is 125 cm⁻¹.", "The lowest optical vibration's kinetic energy is 96% Bi, and the highest one's 96% O.", "The structure's symmetry forbids piezoelectricity.", "The remaining notes are on the crystal's structure and ground state.", "The ground state's band edges weren't searched for again with spin–orbit coupling, so its gap with that may be too wide."]}, "run_times": {"this_property": ["Our DFT code, r²SCAN DFPT Γ-point phonons, permittivity and Born charges with their ground state (8 atoms, 100 k-points, 400-point k-mesh for the field's response in a reduced basis, 1,176-point k-mesh for the sum of the electric susceptibility): 1.7 min on 16 vCPUs (AMD EPYC)."]}}